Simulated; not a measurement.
{"formula": "Ag3TaS4", "space_group": "P-43m", "property": "point defect", "of": {"defect": "S vacancy"}, "method": {"name": "HSE06 supercell at one k-point, with the atoms held where r²SCAN+rVV10 left them after a search in PBEsol, and corrected for its size", "program": "VASP 6.6.1, with our DFT code for the band gap and the permittivities, and pydefect 0.10.1 for the correction", "known_error": "Seven anion vacancies' levels were 0.5 eV from measured ones on average."}, "notes": ["Charges from +2 to −2 were calculated, in a supercell of 48 atoms whose images lie 10.4 Å apart. There, at one mean-value k-point, away from Γ, VASP relaxed eleven defect structures with PBEsol, and then, with r²SCAN+rVV10, the best at each charge that the defect held. A relaxation stops, often at its first step in the second functional, once it is predicted to gain under 4 meV more in the first or 8 meV in the second, and that gain is counted. One that runs out of steps may have up to 50 meV left. The size correction (after Kumagai and Oba) uses a static permittivity of 4.9.", "The remaining notes are on the crystal's structure and ground state.", "r²SCAN+rVV10 puts Cu's and Ag's filled d levels too high, so such a compound's gap is typically 0.6 to 1.1 eV too narrow, and can close."], "caution": "Some of these results are doubtful; see the notes after them.", "structure": {"cell": {"a": 6.015}, "sites": [["Ag", "3c", 0, 0.5, 0.5], ["Ta", "1b", 0.5, 0.5, 0.5], ["S", "4e", 0.2762, 0.2762, 0.2762]], "relaxed_in": "r²SCAN+rVV10", "starting_structure": "a calculated one, made by putting other elements into a structure from the Materials Project or the Crystallography Open Database and relaxing it with the learned potential PET-OMat"}, "values": {"host_band_gap_eV": 2.78, "stable_charges": [0, -1], "transition_levels": [{"charges": "0/-1", "above_valence_band_eV": 2.68, "below_conduction_band_eV": 0.1}]}, "ground_state": {"method": "r²SCAN+rVV10", "program": "our DFT code", "energy_above_hull_meV_per_atom": 34, "magnetic_order": "none"}, "notes_on_the_results": {"notes": ["VASP then ran HSE06 on four of the defect's structures and on the perfect cell, with the atoms held. Those are the states that were stable in r²SCAN or might become so, and the hybrid hasn't tested any other charge. The valence-band top is the perfect cell's highest level, moved by r²SCAN's step from its k-point to the true top, and the gap of 2.8 eV is HSE06's by our DFT code. These values leave out spin–orbit coupling, which narrows the ground state's gap by 0.05 eV.", "As the Fermi level rises through the gap, the defect's charge goes from 0 to −1. (0/−1) lies 2.68 eV above the valence-band top and 0.10 eV below the conduction-band bottom. No positive state was found to be stable in the gap (though the crossing (+1/0) lies only 0.25 eV inside the valence band).", "Counting from the valence-band top, the study from r²SCAN+rVV10's energies, in the same gap, has (0/−1) at 2.56 eV.", "At a charge of 0, its nearest Ta (at first 2.33 Å away) moves about 0.2 Å outwards, and its 3 nearest Ag (at first 2.53 Å away) move about 0.85 Å inwards. At a charge of −1, with one unpaired electron and 46% of the atoms' spin on one Ta, its nearest Ta (at first 2.33 Å away) moves about 0.1 Å outwards, and its 3 nearest Ag (at first 2.53 Å away) move by 0.6 to 0.8 Å inwards.", "The level (0/−1) lies so near the conduction-band bottom that the charge −1 may not be stable. HSE06 often makes so wide a gap too narrow, by a few tenths of an eV or, in the widest, by over 2 eV, so levels may lie further from one edge or both than is given, and one just inside the true gap may be missed."]}, "run_times": {"this_property": ["Our DFT code, r²SCAN single point, 2 runs (8 atoms): 7 s (54 k-points) and 8 s (256 k-points) on 4 vCPUs (AMD EPYC).", "Our DFT code, r²SCAN single point with band energies, 3 runs (8 atoms, 54 k-points): from 7 s (bands at 6 k-points) to 11 s (bands at 4 k-points) on 4 vCPUs, summing to 26 s.", "Our DFT code, HSE06 single point with band energies (8 atoms, 54 k-points, bands at 2 k-points): 42 s on 16 vCPUs (AMD EPYC).", "Our DFT code, r²SCAN single point with band energies (8 atoms, 5×5×5 k-mesh, bands at 4 k-points): 6 s on 4 vCPUs (AMD EPYC).", "Our DFT code, r²SCAN DFPT Γ-point phonons, permittivity and Born charges with their ground state (8 atoms, 5×5×5 k-mesh, further k-points of its own for the field's response): 24 s on 16 vCPUs (AMD EPYC).", "pydefect, finite-size charge corrections, 16 runs: 2 to 3 s each on 4 vCPUs, summing to 38 s.", "Its runs, timed or not, include those on the perfect crystal, and the semilocal search for the defect's structures."]}}